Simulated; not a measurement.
{"formula": "Al2AsP", "space_group": "P-4m2", "property": "point defect", "of": {"defect": "Si on Al's site"}, "method": {"name": "HSE06 supercell at one k-point, with the atoms held where r²SCAN left them after a search in PBEsol, and corrected for its size", "program": "VASP 6.6.1, with our DFT code for the band gap and the permittivities, and pydefect 0.10.1 for the correction"}, "notes": ["Charges from +1 to −1 were calculated, in a supercell of 48 atoms whose images lie 10.4 Å apart. There, at one mean-value k-point, away from Γ, VASP relaxed twelve defect structures with PBEsol, and then, with r²SCAN, the best at each charge that the defect held. A relaxation stops, often at its first step in the second functional, once it is predicted to gain under 4 meV more in the first or 8 meV in the second, and that gain is counted. One that runs out of steps may have up to 50 meV left. The size correction (after Kumagai and Oba) uses a static permittivity of 9.8 to 9.9 by axis.", "Only the nearest neighbours are listed, so longer bonds may be left out.", "A shallow level's depth isn't the hybrid's own, since the model takes its mass and permittivity from the study in r²SCAN.", "The remaining notes are on the crystal's structure and ground state.", "The gap in r²SCAN is typically 20 to 30% too narrow, by our tests."], "caution": "Some of these results are doubtful; see the notes after them.", "structure": {"cell": {"a": 3.943, "c": 5.578}, "sites": [["Al", "2g", 0, 0.5, 0.2581], ["As", "1a", 0, 0, 0], ["P", "1c", 0.5, 0.5, 0.5]], "relaxed_in": "r²SCAN", "starting_structure": "a calculated one, made by putting other elements into a structure from the Materials Project or the Crystallography Open Database and relaxing it with the learned potential PET-OMat"}, "values": {"host_band_gap_eV": 1.92, "stable_charges": [1, 0], "transition_levels": [{"charges": "+1/0", "above_valence_band_eV": 1.88, "below_conduction_band_eV": 0.04, "kind": "shallow donor"}]}, "ground_state": {"method": "r²SCAN", "program": "our DFT code", "energy_above_hull_meV_per_atom": 7, "magnetic_order": "none"}, "notes_on_the_results": {"notes": ["VASP then ran HSE06 on two of the defect's structures and on the perfect cell, with the atoms held. Those are the states that were stable in r²SCAN or might become so, and the hybrid hasn't tested any other charge. The valence-band top is the perfect cell's highest level, moved by r²SCAN's step from its k-point to the true top, and the gap of 1.9 eV is HSE06's by our DFT code.", "As the Fermi level rises through the gap, the defect's charge goes from +1 to 0. (+1/0) is shallow: no deeper state of its electron was found, and a hydrogen-like model with a calculated band mass of 0.31 free-electron masses binds it by roughly 0.043 eV. No negative state was found to be stable in the gap.", "Counting from the valence-band top, the study from r²SCAN's energies, in the same gap, has (+1/0) shallow, about 0.043 eV from the conduction-band bottom by a hydrogen-like model.", "At a charge of +1, it has 2 P at 2.31 Å and 2 As at 2.38 Å, where Al had 2 P at 2.39 Å and 2 As at 2.44 Å.", "In HSE06 some of the charge is in a band at a charge of 0, so that state is left out.", "These further numbers aren't settled. A state at a charge of 0 isn't counted, since some of the charge is in a band. If it is counted, then by HSE06's own states, at +1 and 0, (+1/0) lies 0.20 eV inside the conduction band. The energy of so spread an electron depends on the cell. At its one k-point, the perfect crystal's lowest empty level lies 0.62 eV above the conduction-band bottom, and the electron gains up to 0.13 eV by exchange with itself.", "Another form of this crystal is 3 meV per atom lower, so this one may be unstable to a distortion that this supercell can't hold."], "on_the_method": {"known_error": "Twenty donors' levels were 0.13 eV from measured ones on average, but the eight deeper than 0.1 eV were 0.3 off and the worst 1.2."}}, "run_times": {"this_property": ["Our DFT code, r²SCAN single point (4 atoms, 96 k-points): 5 s on 4 vCPUs (AMD EPYC).", "Our DFT code, HSE06 single point (4 atoms, 108 k-points): 10 s on 16 vCPUs (AMD EPYC).", "Our DFT code, r²SCAN single point with band energies (4 atoms, 216 k-points, bands at 4 k-points): 6 s on 4 vCPUs (AMD EPYC).", "Our DFT code, r²SCAN DFPT Γ-point phonons, permittivity and Born charges with their ground state (4 atoms, 245 k-points, 700-point k-mesh for the density and further k-points of its own for the field's response): 57 s on 4 vCPUs (AMD EPYC).", "pydefect, finite-size charge corrections, 13 runs: 2 to 3 s each on 4 vCPUs, summing to 29 s.", "Its runs, timed or not, include those on the perfect crystal, and the semilocal search for the defect's structures."]}}